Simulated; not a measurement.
{"subject": "Segregation of O as an interstitial to the coincidence interface of Al-terminated θ-CuAl2(001) with Ta-terminated WC-type TaN(0001)", "series": ["Guests as interstitials at the coincidence interface of Al-terminated θ-CuAl2(001) with Ta-terminated WC-type TaN(0001), in which the guest changes", "O as an interstitial at the interfaces of CuAl2 (θ phase), in which the other material or the faces that meet changes"], "method": "Plane-wave PAW r²SCAN, at a cutoff of 540 eV, with no spin–orbit coupling, zero-point energy or entropy. The periodic cell has 198 sites and one guest for every 1.08 nm² of the interface, 8.5 Å from its images. Its size is fixed, and its second interface, whose atoms are held, is 13.0 Å away across the CuAl2. The learned potential PET-MAD proposed forms at the interface from 66 starts. r²SCAN relaxed 6 of those forms, mostly the likeliest to be lowest. The perfect crystal, in a cell of 96 sites, was searched likewise. The potential also started the guest on the host's sites, with that atom pushed into a hole or onto the face, and in further holes. Forms that DFT found lower from those are included. Throughout, the perfect crystal included, the guest is an added atom. It may prefer another sort of site, which isn't compared here. A guest beside a vacancy wasn't tried, and a large one may lie lower there. Nor was it tried on the sites of the TaN or inside that, where it may lie lower. Relaxations ran to 0.015 eV/Å, looser than the program's default, on 4 k-points with a Gaussian smearing of 0.25 eV. Each energy is a single point on 22 k-points, at a smearing of 0.15 eV, with a search for lower electronic states, extrapolated to no smearing. In those the program solves a few k-points and interpolates to the rest, which isn't its default, and the search's trials take a coarser mesh. The other cells' meshes are about as dense. The other methods are such single points on r²SCAN's lowest structures, scaled to their own volume of CuAl2: PBEsol (510 eV, lengths × 1.0011) and RPBE (510 eV, lengths × 1.0199). Neighbours are an element's atoms up to 1.25 times as far as its nearest. A Bader charge is left out where the program warned that the basins are ill-defined. A segregation energy is a form's energy less that of the guest's lowest form in the perfect crystal, so a negative one means that the interface binds it. Whether the guest would dissolve or precipitate isn't tested.", "known_errors": "In our tests on 6 cases at interfaces, twice the area moved the lowest segregation energy by 0.04 eV on average (8% of the mean size, and at most 0.11 eV), and the change in the work of separation by 0.07 eV on average (8% of the mean size, and at most 0.18 eV). Harder searches on other potentials found a form over 0.05 eV lower, in the bulk or at the interface, in none of 20 random cases, and on the faces in 4 of 20. None of those tests had a compound wire or SiO2. An added guest in a conducting compound has many forms. ", "lab_check": "Too few measurements could be compared to pass or fail our segregation energies at interfaces. Against the only one, a loosely measured enthalpy at Al's interface with Al₂O₃, r²SCAN bound the guest too weakly, by 57% of the measured size.", "clean_interface": {"method": "r²SCAN", "surface_cells_of_wire_and_partner": [3, 15], "angle_between_their_shortest_lattice_vectors_deg": 15.0, "wire_strain_percent": 0, "partner_principal_strains_percent": [0.1, -3.7], "wire_thickness_A": 13.0, "partner_thickness_A": 11.0, "wire_atoms_in_a_full_layer": 18, "wire_atoms_added_at_the_interface": 3, "wires_outer_layers": [{"atoms": 15, "spacing_from_the_partners_first_layer_A": 2.29}], "pairs_across_the_interface": {"Al-N": {"shortest_A": 3.65}, "Al-Ta": {"shortest_A": 2.73, "within_3.49_A": {"pairs_per_nm2": 41.7, "mean_A": 2.83}}, "Cu-Ta": {"shortest_A": 4.0}}, "work_of_separation_J_m2": 4.26, "parted_face": "The faces keep the interface's own arrangement or number of atoms, so they aren't both perfect.", "work_of_adhesion_against_a_perfect_face_J_m2": 3.75, "work_of_parting_one_layer_within_the_wire_J_m2": 2.36, "found_by": "learned potentials' searches over translations and the number of the wire's formula units, with the lowest forms relaxed in r²SCAN. The orientation and termination were chosen, and the interface was kept sharp.", "antisites": "Unlike atoms of the wire have changed places beside the clean interface, so some may lie on the other element's sites. Sites here are named by their atoms in the clean cell. So a guest or vacancy in such an atom's place is really on the other sublattice, and its binding includes that antisite's removal, while the other element in its place restores the crystal's order."}, "in_the_perfect_crystal": [{"form": "interstitial", "r²SCAN": {"nearest_site_of_the_clean_cell_A": 1.81, "guest_to_neighbours_A": {"Al": [1.92, 1.92, 1.92, 1.92]}, "guest_Voronoi_volume_A3": 10.5, "largest_move_of_the_host_A": 0.2}}], "at_the_interface": [{"form": "interstitial, 3.0 Å from the plane", "such_places_per_nm2": 0.93, "r²SCAN": {"nearest_site_of_the_clean_cell_A": 1.58, "guest_to_neighbours_A": {"Al": [1.8, 1.82, 1.82]}, "guest_Voronoi_volume_A3": 13.0, "largest_move_of_the_host_A": 0.23, "segregation_energy_eV": -0.76}}, {"form": "interstitial, 3.0 Å from the plane", "such_places_per_nm2": 0.93, "r²SCAN": {"nearest_site_of_the_clean_cell_A": 1.52, "guest_to_neighbours_A": {"Al": [1.87, 1.89, 1.94, 2.04]}, "guest_Voronoi_volume_A3": 11.3, "largest_move_of_the_host_A": 1.22, "segregation_energy_eV": -0.29}}, {"form": "interstitial, 1.4 Å from the plane", "such_places_per_nm2": 0.93, "r²SCAN": {"nearest_site_of_the_clean_cell_A": 1.66, "guest_to_neighbours_A": {"Al": [1.82, 1.83, 1.85], "Ta": [2.47]}, "guest_Voronoi_volume_A3": 12.2, "largest_move_of_the_host_A": 0.24, "guest_Bader_charge_e": -1.81, "segregation_energy_eV": -0.26}}, {"form": "interstitial, 1.3 Å from the plane", "such_places_per_nm2": 0.93, "r²SCAN": {"nearest_site_of_the_clean_cell_A": 1.56, "guest_to_neighbours_A": {"Al": [1.82, 1.83, 1.84], "Ta": [2.38]}, "guest_Voronoi_volume_A3": 11.4, "largest_move_of_the_host_A": 0.65, "segregation_energy_eV": 0.14}}, {"form": "interstitial, 1.1 Å from the plane", "such_places_per_nm2": 0.93, "r²SCAN": {"nearest_site_of_the_clean_cell_A": 1.61, "guest_to_neighbours_A": {"Al": [1.8, 1.82, 1.83], "Ta": [2.24]}, "guest_Voronoi_volume_A3": 10.9, "largest_move_of_the_host_A": 0.2, "segregation_energy_eV": 0.22}}], "lowest_form": {"segregation_energy_eV": {"r²SCAN": -0.76, "PBEsol": -0.7, "RPBE": -0.76}, "agreement": "The methods agree on the sign. In r²SCAN, PBEsol and RPBE the interface binds the guest. They span 0.06 eV, or 8% of the largest."}, "cohesion": {"method": "The cell is parted between its two materials by 13 Å of vacuum, with a dipole correction, and relaxed. The change in the work of separation is the guest's energy on the faces less that in its lowest form at the interface (Rice and Wang's measure), so a positive one strengthens it and a negative one embrittles it. This is ideal brittle parting, with no plasticity, and it matters only as far as the guest gathers there. r²SCAN relaxed 13 of the potential's forms on the faces. The two materials stay joined at the cell's second interface.", "lab_check": "This sort missed its lab check, of the sign of a guest's effect on adhesion. With the guest in the lowest form that counted on either face, r²SCAN (in some cases r²SCAN+rVV10) had the right sign in 12 of 13 cases where it lowers a measured adhesion, and in 6 of 11 where it raises one (3 of 11 before we found values on oxides' faces unsound, and stopped counting them). With the guest kept on the wire's face those were 9 of 13 and 9 of 11. Most of the measurements are loose, and a bare face can be far more reactive than a real one.", "doubts": ["Some of these results are doubtful; see the notes after them."], "with_the_guest_on_the_face_of_the_wire": {"form": "added, 0.4 Å beneath the outermost plane of the face of CuAl2, though open to the vacuum", "r²SCAN": {"guest_to_neighbours_A": {"Al": [1.82, 1.84, 1.85]}, "largest_move_of_the_host_A": 0.24, "change_in_work_function_eV": -0.02, "segregation_energy_eV": -0.83}, "change_in_work_of_separation_eV_per_guest": {"r²SCAN": -0.06, "PBEsol": -0.16, "RPBE": -0.16}, "at_this_coverage": {"r²SCAN": {"J_m2": -0.01, "percent_of_the_clean_work": -0.2}}, "agreement": "The methods agree on the sign. In r²SCAN, PBEsol and RPBE it lowers the work of this parting, which isn't the easiest. They span 0.10 eV, or 62% of the largest."}, "with_the_guest_on_the_face_of_the_other_material": {"form": "added, 1.2 Å beyond the outermost plane of the face of TaN", "r²SCAN": {"guest_to_neighbours_A": {"Ta": [2.04, 2.06, 2.06], "N": [2.67]}, "largest_move_of_the_host_A": 0.14, "guest_Bader_charge_e": -1.24, "change_in_work_function_eV": -0.04, "segregation_energy_eV": -1.6}, "change_in_work_of_separation_eV_per_guest": {"r²SCAN": -0.84, "PBEsol": -1.01, "RPBE": -0.98}, "at_this_coverage": {"r²SCAN": {"J_m2": -0.12, "percent_of_the_clean_work": -2.9}}, "agreement": "The methods agree on the sign. In r²SCAN, PBEsol and RPBE it lowers the work of separation of the interface. They span 0.17 eV, or 17% of the largest."}, "notes_on_the_results": {"doubts": ["In r²SCAN, on the faces, the cell without the guest is magnetic, which may be an artefact.", "The clean CuAl2 parts more easily within itself, so this isn't where the joint would break, and its own atoms may also gain by staying on the other face.", "So its faces are metastable, and the value of a guest that disturbs them is unsure by up to about 1.5 eV."]}}, "structure": {"about": "The lowest form at the interface, relaxed in r²SCAN, in Å, from the guest outwards. The interface is normal to z.", "cell": [[6.001, 6.001, 0.0], [-12.001, 6.001, 0.0], [-0.927, -0.064, 23.993]], "atoms": "O 0.00 0.00 0.00; Al -1.13 -1.20 -0.73; Al -0.01 -0.02 1.82; Al 0.99 1.05 -1.11; Al -1.42 2.70 -1.09; Al 2.62 -1.54 -1.14; Cu 0.50 -2.47 -2.18; Al 2.07 1.93 1.77; Cu -2.53 0.60 -2.10; Cu 3.30 0.60 -0.04; Al -2.00 -2.06 1.81; Al -0.97 2.74 1.78; Al 2.77 -0.85 1.80; Al -2.79 0.69 1.86; Cu 0.70 3.35 0.12; Al 0.72 -2.90 1.74; Al 1.36 -0.44 -3.42; Al -0.53 1.52 -3.45; Cu -0.75 -3.82 -0.45; Al -1.56 -1.45 -3.34; Al -3.95 -0.55 -0.52; Cu -3.49 2.01 -0.09; Cu 3.42 0.66 -2.35; Al 2.93 2.90 -0.96; Cu 0.63 3.55 -2.23; Ta 1.61 0.36 4.07; Ta -1.18 1.15 4.08; Ta -0.37 -1.65 4.08; Al 1.48 -4.51 -1.14; Al 2.59 2.68 -3.60; Ta 0.82 3.15 4.10; Al 4.79 1.15 1.81; Ta -3.18 -0.85 4.12; Cu -2.56 0.56 -4.57; Al -4.80 -1.16 1.91; Cu 0.38 -2.52 -4.66; Ta 2.42 -2.45 4.05; Al 3.63 -3.64 1.75; Al -3.65 3.62 1.80; Al 2.48 -3.42 -3.50; Al -3.57 2.56 -3.35; Al 5.43 -0.47 -0.97; N 0.02 -0.04 5.55; Cu -5.24 1.29 -1.63; Al -0.54 -0.43 -5.65; Al 4.42 -3.52 -1.17; Al -4.62 -0.33 -3.48; Al -1.63 4.43 -3.41; Al 4.42 -1.41 -3.52; Cu 0.44 3.57 -4.60; Al -3.55 4.53 -1.09; Cu 3.50 0.62 -4.73; Ta 3.63 2.36 4.07; Ta -1.97 3.96 4.07; Al -5.53 1.60 1.75; Al 1.38 1.51 -5.68; Ta 4.42 -0.44 4.09; Ta -3.97 1.96 4.11; Ta 0.43 -4.45 4.07; Al 5.59 -1.58 1.87; N 2.01 1.97 5.55; N -1.97 -2.03 5.56; N -0.79 2.76 5.55; N -2.78 0.77 5.56; N 2.81 -0.84 5.54; N 0.82 -2.84 5.54; Al 2.44 -1.49 -5.66; Cu 3.34 -5.42 0.07; Cu -5.53 3.36 -0.05; Al -1.75 2.74 -5.78; Al 5.52 1.52 -3.42; Al -6.72 -0.58 -0.90; Al -3.32 -1.63 -5.75; Cu 3.42 -5.50 -2.38; Ta 1.62 0.36 6.99; Ta -1.17 1.16 6.99; Ta -0.37 -1.64 6.99; Cu 6.41 -2.35 -2.39; Ta -5.98 -0.03 4.08; Ta 5.23 -3.24 4.08; Ta 3.23 -5.24 4.10; Cu 0.59 -2.18 -7.04; N -4.79 -1.24 5.56; N 4.82 1.17 5.55; Cu -2.63 0.39 -6.96; Al -4.53 1.54 -5.78; N -3.58 3.57 5.55; N 3.61 -3.63 5.54; Al 1.43 -4.46 -6.01; Al -6.58 1.55 -3.64; Ta 0.82 3.16 6.99; Ta -3.17 -0.84 7.00; Cu 3.11 0.34 -7.08; Al -7.52 -0.50 1.83; Ta 2.42 -2.44 6.99; Al -0.28 1.21 -7.69; Al 7.61 0.35 1.78; Cu 0.60 3.63 -6.98; Al 4.27 -3.31 -5.75; N -5.59 1.57 5.55; N 5.62 -1.63 5.55; Cu 3.40 -5.56 -4.78; Al 5.39 -0.48 -6.06; Al 7.38 -0.39 -3.59; Ta 3.62 2.36 6.99; Ta -1.98 3.96 6.98; Ta -3.98 1.96 6.99; Ta 4.42 -0.44 6.99; Ta 0.42 -4.44 6.99; Al 4.60 2.33 -6.60; Ta 7.24 -1.25 4.08; Cu 6.48 -2.38 -4.79; N 0.02 -0.04 8.45; Al -6.46 -0.41 -5.77; Al -3.72 4.67 -6.53; N 2.02 1.96 8.45; N -1.97 -2.04 8.45; N -0.78 2.76 8.44; N -2.77 0.76 8.44; Al -1.04 -1.20 -8.80; N 2.82 -0.84 8.45; N 0.82 -2.84 8.45; Al 1.70 -0.77 -8.82; Ta -5.98 -0.04 6.99; Al 2.15 1.99 -8.78; Ta 5.22 -3.23 6.98; Ta 3.22 -5.23 6.99; N -7.58 -0.43 5.55; N 7.62 0.37 5.55; Cu -2.18 0.91 -9.18; Cu 3.75 -5.24 -7.10; Al 2.32 -3.51 -8.61; Cu -0.03 -3.33 -8.99; Cu 0.04 3.12 -9.17; Al -3.87 -1.17 -8.83; Al -2.45 3.39 -8.81; N -4.78 -1.24 8.44; Al 4.44 -1.39 -8.62; N 4.82 1.17 8.45; Cu 6.17 -2.80 -7.11; N -3.58 3.57 8.43; N 3.62 -3.63 8.44; Al -4.51 1.54 -8.71; Cu 4.28 0.98 -9.00; Ta 1.63 0.36 9.91; Ta -0.37 -1.64 9.91; Ta -1.17 1.16 9.91; Ta 7.22 -1.23 6.98; N -5.58 1.57 8.43; N 5.62 -1.63 8.44; Ta 0.83 3.16 9.89; Ta -3.17 -0.84 9.89; Ta 2.43 -2.44 9.92; Ta 3.63 2.36 9.90; Ta -1.97 3.96 9.88; Ta -3.97 1.96 9.88; Al 4.85 -3.93 -8.85; Al 6.60 0.34 -8.61; Ta 4.43 -0.43 9.92; Ta 0.42 -4.44 9.91; Al -6.59 -0.55 -8.72; Ta -0.24 1.21 -11.10; Ta 0.54 -1.60 -11.19; N -7.58 -0.43 8.43; N 0.03 -0.03 11.35; N 7.62 0.37 8.44; Ta -2.27 -0.78 -11.23; Ta 2.57 0.42 -11.19; Ta -5.97 -0.04 9.88; Ta 5.23 -3.24 9.89; Ta 3.23 -5.23 9.88; N 2.02 1.96 11.33; N -1.97 -2.03 11.33; Cu 7.08 -1.98 -9.07; N -0.78 2.76 11.35; N -2.76 0.77 11.35; N 2.84 -0.85 11.37; N 0.84 -2.84 11.37; Ta 1.75 3.24 -11.23; Ta -3.09 2.06 -11.24; Ta 3.36 -2.39 -11.09; Ta -1.09 4.05 -11.24; Ta 1.37 -4.39 -11.15; Ta -5.06 0.03 -11.16; Ta 7.23 -1.23 9.87; Ta 4.52 2.45 -11.18; N -4.79 -1.22 11.32; N -3.57 3.57 11.28; Ta 5.36 -0.40 -11.14; N 4.82 1.17 11.38; N 3.63 -3.63 11.34; N -5.58 1.56 11.31; Cu 8.94 -0.13 -9.08; N 5.63 -1.64 11.33; Ta 4.17 -5.19 -11.22; Ta 6.16 -3.20 -11.22; N -7.57 -0.43 11.31; N 7.64 0.37 11.32; Ta 8.17 -1.20 -11.26"}, "run_times": ["relaxations with the learned potential PET-MAD, which propose the guest's sites, 4 runs (96 to 198 atoms): 210 to 440 s each on 16 vCPUs (AMD EPYC, Intel Xeon).", "r²SCAN relaxation, 2 runs (96 to 97 atoms): 90 to 100 s each on 8 vCPUs (AMD EPYC).", "r²SCAN single point, with a search for lower electronic states, in the DFT code, 2 runs (96 to 97 atoms): 303 to 489 s each on 8 vCPUs (AMD EPYC).", "PBEsol stresses of the perfect crystal, for its lattice, in the DFT code (6 atoms): 51 s on 16 vCPUs (AMD EPYC).", "PBEsol single point, with a search for lower electronic states, in the DFT code, 2 runs (96 to 97 atoms): 140 to 204 s each on 8 vCPUs (AMD EPYC).", "RPBE stresses of the perfect crystal, for its lattice, in the DFT code (6 atoms): 49 s on 16 vCPUs (AMD EPYC).", "RPBE single point, with a search for lower electronic states, in the DFT code, 2 runs (96 to 97 atoms): 136 to 281 s each on 8 vCPUs (AMD EPYC).", "r²SCAN relaxation, 10 runs (198 to 199 atoms): 404 to 1,253 s each on 16 vCPUs (AMD EPYC, Intel Xeon).", "r²SCAN single point, with a search for lower electronic states, in the DFT code, in which at least one calculation stopped for want of memory, 6 runs: 107 to 222 s each on 16 vCPUs (AMD EPYC, Intel Xeon).", "r²SCAN single point, with a search for lower electronic states, in the DFT code, 6 runs (198 to 199 atoms): 750 to 2,109 s each on 32 vCPUs (AMD EPYC, Intel Xeon).", "PBEsol single point, with a search for lower electronic states, in the DFT code, 6 runs (198 to 199 atoms): 37 to 96 s each on one H100.", "RPBE single point, with a search for lower electronic states, in the DFT code, 6 runs (198 to 199 atoms): 35 to 230 s each on one H100.", "r²SCAN relaxation, 27 runs (198 to 199 atoms): 25 to 64 s each on one H100.", "r²SCAN single point, with a search for lower electronic states, in the DFT code, 4 runs (198 to 199 atoms): 457 to 505 s each on one H100."]}